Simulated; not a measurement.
{"formula": "Zr2Fe5SiB2", "space_group": "Pm", "property": "plasma frequency and Fermi velocity", "method": {"name": "r²SCAN", "program": "The DFT code and BoltzTraP2 26.3.1", "known_error": "In our tests on 28 metals, its plasma frequencies missed the measured ones by 13% in the median and were mostly too high, most of all in the magnets Fe and FeSn, at 1.7 and 2.6 times the measured."}, "notes": ["BoltzTraP2 interpolated the bands from 656 irreducible k-points. The sums over the Fermi surface are at 300 K, without spin–orbit coupling. The plasma frequency is Drude's, unscreened. All electrons are taken to have one mean free path λ, which isn't calculated. Correlations that make electrons heavier are left out.", "These are the figures of the magnetic order that is given, and can change much with that order.", "The remaining notes are on the crystal's structure and ground state.", "r²SCAN puts the magnetic metals Cr, Fe and Co too low in energy beside many of their compounds, so one that has been made can seem unstable, most of all where that element is among its competing phases.", "r²SCAN can give a metal moments that are too large, or that the real one lacks, and can choose the wrong order."], "caution": "The crystal's structure or ground state is in some doubt; see the notes after the results.", "values": {"plasma_frequency_eV": 1.84, "rms_fermi_velocity_1e5_m_per_s": 2.02, "resistivity_times_mean_free_path_1e-16_ohm_m2": 36.0, "lowest_plasma_frequency_eV": 1.05, "highest_plasma_frequency_eV": 2.64, "resistivity_times_mean_free_path_along_best_axis_1e-16_ohm_m2": 20.1, "resistivity_times_mean_free_path_along_worst_axis_1e-16_ohm_m2": 83.6, "spin_polarisation_of_current_percent": 49}, "structure": {"cell": {"a": 8.59, "b": 3.05, "c": 8.78, "beta": 90.23}, "sites": [["Zr", "1a", 0, 0, 0], ["Zr", "1a", 0.1293, 0, 0.5106], ["Zr", "1a", 0.4912, 0, 0.163], ["Zr", "1a", 0.6291, 0, 0.6592], ["Fe", "1b", 0.0203, 0.5, 0.2617], ["Fe", "1b", 0.0907, 0.5, 0.7665], ["Fe", "1b", 0.2516, 0.5, 0.0497], ["Fe", "1b", 0.3056, 0.5, 0.3343], ["Fe", "1b", 0.3735, 0.5, 0.6194], ["Fe", "1b", 0.5347, 0.5, 0.9057], ["Fe", "1b", 0.5877, 0.5, 0.4021], ["Fe", "1b", 0.7573, 0.5, 0.1262], ["Fe", "1b", 0.8092, 0.5, 0.8373], ["Fe", "1b", 0.8718, 0.5, 0.5538], ["Si", "1a", 0.31, 0, 0.8328], ["Si", "1a", 0.8036, 0, 0.3483], ["B", "1a", 0.1944, 0, 0.211], ["B", "1a", 0.4249, 0, 0.4567], ["B", "1a", 0.6987, 0, 0.9612], ["B", "1a", 0.9274, 0, 0.7131]], "relaxed_in": "r²SCAN", "starting_structure": "a calculated one from the Alexandria database"}, "ground_state": {"method": "r²SCAN", "program": "dft", "energy_above_hull_meV_per_atom": 229, "magnetic_order": "ferrimagnetic", "kind_of_order_is_decided_in_this_method": false}, "notes_on_the_results": {"notes": ["The plasma frequency is 2.64 eV along b, 1.43 at 3° from the normal to the bc plane and 1.05 at 3° from c, with a root mean square of 1.84.", "The resistivity times λ is 20.1 × 10⁻¹⁶ Ω m² along b, 46.1 normal to the bc plane and 83.6 along c, with a harmonic mean of 36.0.", "The mean plasma frequency is 1.59 eV for the majority spin and 0.93 eV for the minority spin, which add in squares. In these sums the two spins have 0.10 and 0.26 states per eV and atom, with root-mean-square velocities of 3.29 and 1.21 × 10⁵ m/s. With one relaxation time, the current's spin polarisation is 49%, in favour of the majority spin.", "The remaining notes are on the crystal's structure and ground state.", "The crystal's relaxation began in space group P4/mbm with 20 atoms in the primitive cell, and didn't keep that symmetry.", "The magnetic order is undecided, since the lowest states are too close to rank with confidence."]}, "run_times": {"this_property": ["r²SCAN single point with band energies, 6 runs (20 atoms, 352 k-points, spin-polarised): from 97 s (bands at 328 k-points) to 5.3 min (bands at 320 k-points) on 16 vCPUs, summing to 19 min.", "BoltzTraP2, band interpolation and Boltzmann transport, 3 runs (20 atoms): from 5 s (20 bands, 656 irreducible k-points) to 8 s (20 bands, 252 irreducible k-points) on 4 vCPUs (AMD EPYC), summing to 20 s.", "Together these used 5.0 vCPU-hours."]}}